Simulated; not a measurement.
{"formula": "Bi2Ti3(PO4)6", "space_group": "R3", "property": "Bader charges", "method": {"name": "r²SCAN, with Bader's analysis of the density", "program": "our DFT code", "known_error": "In our tests on over 100 crystals, our DFT code's and VASP's mean charges of an element differed by 0.01 e in the median, and by about 0.3 e at most, in perchlorates, where our DFT code's match a calculation with all the electrons."}, "notes": ["Sites are numbered by element in the order of the structure's list, and are given only where an element's atoms differ by 0.05 e or more.", "A Bader charge is not an oxidation state: in a salt it's usually smaller, and in an alloy it also counts how the atoms share the space.", "Our own script averages the atoms' charges, and gives any maximum of the density on a bond between two like atoms of a non-metal or metalloid to those atoms.", "The values leave out spin–orbit coupling."], "structure": {"cell": {"a": 8.387, "c": 22.647}, "sites": [["Bi", "3a", 0, 0, -0.0007], ["Bi", "3a", 0, 0, 0.4687], ["Ti", "3a", 0, 0, 0.1552], ["Ti", "3a", 0, 0, 0.6375], ["Ti", "3a", 0, 0, 0.838], ["P", "9b", -0.0013, 0.3528, 0.5791], ["P", "9b", 0.0187, 0.7263, 0.742], ["O", "9b", 0.0073, 0.4535, 0.635], ["O", "9b", 0.0215, 0.8372, 0.0811], ["O", "9b", 0.0454, 0.826, 0.6832], ["O", "9b", 0.078, 0.8665, 0.7912], ["O", "9b", 0.0863, 0.8489, 0.4156], ["O", "9b", 0.1544, 0.4741, 0.8646], ["O", "9b", 0.1852, 0.46, 0.2531], ["O", "9b", 0.1926, 0.4471, 0.5516]], "relaxed_in": "r²SCAN", "starting_structure": "a calculated one from the Alexandria database"}, "values": {"mean_charges_e": {"Bi": 2.11, "Ti": 2.44, "P": 3.89, "O": -1.45}, "charges_of_unlike_sites_e": {"Ti1": 2.41, "Ti2": 2.47, "Ti3": 2.45, "O1": -1.48, "O2": -1.49, "O3": -1.47, "O4": -1.46, "O5": -1.45, "O6": -1.37, "O7": -1.44, "O8": -1.47}, "mean_basin_volumes_Å3": {"Bi": 20.2, "Ti": 7.0, "P": 2.8, "O": 15.7}}, "ground_state": {"method": "r²SCAN", "program": "our DFT code", "energy_above_hull_meV_per_atom": 66, "magnetic_order": "none"}, "notes_on_the_results": {"notes": ["The remaining notes are on the crystal's structure and ground state.", "Without spin–orbit coupling, a wide gap in r²SCAN of an oxide of Bi is typically within about 10% of the measured edge of absorption."]}, "run_times": {"this_property": ["Our DFT code, r²SCAN single point with Bader charges (35 atoms, 98 k-points): 36 s on 16 vCPUs (AMD EPYC)."]}}